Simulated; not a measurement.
{"formula": "C8H8Cl2CoN4S2", "space_group": "C2/c", "property": "electric field gradients and quadrupole couplings", "method": {"name": "r²SCAN+rVV10", "program": "dft", "known_error": "In our tests on 74 crystals, none a known magnet or with a U, 83 quadrupole couplings lay typically 10% from the measured ones, but small ones can be far off, and in four salts with nearly degenerate d orbitals Fe's Mössbauer splittings were mostly 1.6 to 3 times too large."}, "notes": ["The gradients are for atoms at rest. Vzz is the tensor's principal value of largest size. A coupling is the size of eQVzz/h, for the isotope's tabulated quadrupole moment Q (Stone, IAEA, INDC(NDS)-0833, 2021). A site's number counts its element's sites in the structure's order.", "The gradients are those of the magnetic state, whose order, uneven filling of the orbitals or slight distortion can give a site a gradient or an asymmetry that the structure's symmetry forbids. Where it makes a site's atoms differ, the largest is given. An NQR line leaves out the hyperfine field of that order, which would split it.", "Our tests had no ²H, and no ¹⁴N in a molecule. Where water or a CH₃, NH₃ or NH₄ group turns, a measured coupling is an average, and can be far smaller.", "The remaining notes are on the crystal's structure and ground state.", "Without a U, the gap in r²SCAN+rVV10 of a compound with moments on an open d shell can be several times too narrow.", "r²SCAN+rVV10 can choose the wrong magnetic order, or give one to a crystal that really has none."], "caution": "Some of these results are doubtful; see the notes after them.", "structure": {"cell": {"a": 12.446, "b": 8.075, "c": 13.728, "beta": 115.48}, "sites": [["Co", "4e", 0, 0.1344, 0.25], ["C", "8f", 0.0426, 0.2339, 0.9613], ["C", "8f", 0.0556, 0.3327, 0.5908], ["C", "8f", 0.0648, 0.1816, 0.0647], ["C", "8f", 0.095, 0.334, 0.4355], ["N", "8f", -0.0027, 0.2273, 0.1136], ["N", "8f", 0.1196, 0.3817, 0.5387], ["H", "8f", 0.0861, 0.3758, 0.6732], ["H", "8f", 0.0971, 0.1944, 0.9219], ["H", "8f", 0.1377, 0.0984, 0.11], ["H", "8f", 0.1962, 0.4496, 0.5814], ["S", "8f", 0.1716, 0.3998, 0.3685], ["Cl", "8f", 0.156, 0.0522, 0.7927]], "relaxed_in": "r²SCAN+rVV10", "starting_structure": "a measured one from the Crystallography Open Database"}, "values": {"sites": {"Co": {"Vzz_1e21_V_per_m2": -4.74, "asymmetry": 0.77, "isotope": "59Co", "quadrupole_coupling_size_MHz": 48.2, "highest_NQR_line_MHz": 9.66}, "C1": {"Vzz_1e21_V_per_m2": 2.38, "asymmetry": 0.42}, "C2": {"Vzz_1e21_V_per_m2": 3.91, "asymmetry": 0.97}, "C3": {"Vzz_1e21_V_per_m2": 4.36, "asymmetry": 0.68}, "C4": {"Vzz_1e21_V_per_m2": -2.26, "asymmetry": 0.81}, "N1": {"Vzz_1e21_V_per_m2": -5.76, "asymmetry": 0.29, "isotope": "14N", "quadrupole_coupling_size_MHz": 2.84, "highest_NQR_line_MHz": 2.34}, "N2": {"Vzz_1e21_V_per_m2": 3.09, "asymmetry": 0.85, "isotope": "14N", "quadrupole_coupling_size_MHz": 1.53, "highest_NQR_line_MHz": 1.47}, "H1": {"Vzz_1e21_V_per_m2": 2.71, "asymmetry": 0.06, "isotope": "2H", "quadrupole_coupling_size_MHz": 0.187, "highest_NQR_line_MHz": 0.143}, "H2": {"Vzz_1e21_V_per_m2": 2.75, "asymmetry": 0.07, "isotope": "2H", "quadrupole_coupling_size_MHz": 0.19, "highest_NQR_line_MHz": 0.146}, "H3": {"Vzz_1e21_V_per_m2": 2.69, "asymmetry": 0.04, "isotope": "2H", "quadrupole_coupling_size_MHz": 0.186, "highest_NQR_line_MHz": 0.141}, "H4": {"Vzz_1e21_V_per_m2": 2.61, "asymmetry": 0.16, "isotope": "2H", "quadrupole_coupling_size_MHz": 0.181, "highest_NQR_line_MHz": 0.143}, "S": {"Vzz_1e21_V_per_m2": 18.8, "asymmetry": 0.71, "isotope": "33S", "quadrupole_coupling_size_MHz": 31.5, "highest_NQR_line_MHz": 17.1}, "Cl": {"Vzz_1e21_V_per_m2": 8.06, "asymmetry": 0.45, "Vzz_axis": "towards a neighbouring Co", "isotope": "35Cl", "quadrupole_coupling_size_MHz": 15.9, "highest_NQR_line_MHz": 8.23}}}, "ground_state": {"method": "r²SCAN+rVV10", "program": "dft", "energy_above_hull_meV_per_atom": 255, "magnetic_order": "ferromagnetic", "kind_of_order_is_decided_in_this_method": false}, "notes_on_the_results": {"notes": ["By Löwdin's projections, Cl's p orbital along the axis of Vzz holds 1.81 electrons, and the two across it 1.92 each on average. These counts move charge from anions to cations, so they compare only between sites with like neighbours, and to about 0.03 electron. In our tests an imbalance of under 0.2 electron followed the gradient poorly.", "Where the asymmetry is near 1, Vzz's sign and axis say little.", "The remaining notes are on the crystal's structure and ground state.", "The magnetic order is undecided, since the lowest states are too close to rank with confidence. The spins lie 7.2 Å or more apart and hardly couple, so they would be paramagnetic at all but the lowest temperatures.", "The gap depends on the order: in r²SCAN+rVV10 and on the same k-points, another state, with opposed spins and no net moment, has a gap that is 0.12 eV wider."]}, "run_times": {"this_property": ["r²SCAN+rVV10 single point with electric field gradients (50 atoms, 72 k-points, spin-polarised): 64 s on 16 vCPUs (Intel Xeon).", "r²SCAN+rVV10 single point (50 atoms, 72 k-points, spin-polarised): 45 s on 16 vCPUs (AMD EPYC).", "Together these used 29 vCPU-minutes."]}}